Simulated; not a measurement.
{"formula": "YBiMg2O6", "space_group": "R3", "property": "Seebeck coefficient against doping and temperature", "of": {"carriers": "electrons"}, "method": {"name": "Boltzmann equation at a constant relaxation time, on HSE06's bands with spin–orbit coupling, as our own script fitted them to its levels and r²SCAN's", "program": "The DFT code and BoltzTraP2 26.3.1", "known_error": "In our only tests with gaps over 1 eV in r²SCAN, on three oxides and TiCoSb, whose gaps reach 2.2 eV, it fell short of all 14 measured coefficients, typically by a third."}, "notes": ["BoltzTraP2 interpolated the bands from 180 k-points that symmetry leaves distinct, and misses further points near the edges by about 3 meV.", "Each mass is that of one parabolic band with as many electrons and the same conductivity or Seebeck coefficient.", "The values without an axis are for grains of all orientations side by side.", "While one sign of carrier conducts, the coefficient depends on how the relaxation time changes with energy, and not on its length. The second set of values has scattering in proportion to the density of states, which in doped crystals missed measurements by more, nearly always falling short, and sometimes had the wrong sign.", "The highest power factor is sought among the dopings of 10¹⁷ to 10²¹ per cm³ that give the coefficient the carriers' own sign, and leave the Fermi level within 0.5 eV of the gap.", "Doping only moves the Fermi level in the static crystal's bands, which is crude at 10²¹ per cm³. Phonon drag and polarons are left out, and whether the crystal can be so doped or so heated isn't calculated.", "The remaining notes are on the crystal's structure and ground state.", "The gap in r²SCAN is typically 20 to 30% too narrow, by our tests."], "caution": "Some of these results are doubtful; see the notes after them.", "structure": {"cell": {"a": 5.406, "c": 14.452}, "sites": [["Y", "3a", 0, 0, 0], ["Bi", "3a", 0, 0, 0.4885], ["Mg", "3a", 0, 0, 0.2814], ["Mg", "3a", 0, 0, 0.7844], ["O", "9b", 0.0056, 0.3105, 0.884], ["O", "9b", 0.028, 0.635, 0.0545]], "relaxed_in": "r²SCAN", "starting_structure": "a calculated one from the Alexandria database"}, "values": {"net_doping_per_cm3": [1e+18, 1e+19, 1e+20, 1e+21], "seebeck_coefficient_microvolt_per_K": {"300 K": [-417, -226, -77, -17], "600 K": [-510, -315, -139, -35], "900 K": [-568, -371, -185, -54]}, "seebeck_coefficient_with_scattering_by_density_of_states_microvolt_per_K": {"300 K": [-362, -176, -41, 15], "600 K": [-451, -256, -85, 24], "900 K": [-504, -307, -122, 17]}, "seebeck_coefficient_by_axis_microvolt_per_K": {"a": {"300 K": [-417, -226, -77, -17], "600 K": [-511, -315, -139, -34], "900 K": [-568, -371, -186, -53]}, "c": {"300 K": [-416, -225, -77, -17], "600 K": [-510, -314, -138, -35], "900 K": [-567, -370, -185, -55]}}, "conductivity_over_relaxation_time_1e18_per_ohm_m_s": {"300 K": [0.048, 0.47, 4.2, 22], "600 K": [0.043, 0.43, 3.9, 21], "900 K": [0.037, 0.37, 3.4, 18]}, "conductivity_over_relaxation_time_by_axis_1e18_per_ohm_m_s": {"a": {"300 K": [0.052, 0.51, 4.5, 24], "600 K": [0.046, 0.46, 4.2, 22], "900 K": [0.04, 0.4, 3.6, 19]}, "c": {"300 K": [0.041, 0.4, 3.6, 18], "600 K": [0.037, 0.36, 3.3, 17], "900 K": [0.032, 0.31, 2.9, 15]}}, "fermi_level_above_the_conduction_band_bottom_eV": {"300 K": [-0.06, 0.01, 0.13, 0.45], "600 K": [-0.18, -0.06, 0.1, 0.42], "900 K": [-0.33, -0.14, 0.06, 0.38]}, "conductivity_mass_in_electron_masses": {"300 K": [0.59, 0.59, 0.67, 1.3], "600 K": [0.65, 0.66, 0.73, 1.4], "900 K": [0.76, 0.76, 0.83, 1.6]}, "seebeck_mass_in_electron_masses": {"300 K": [0.55, 0.55, 0.58, 0.58], "600 K": [0.57, 0.57, 0.59, 0.58], "900 K": [0.59, 0.59, 0.61, 0.6]}, "highest_power_factor_over_relaxation_time_1e10_W_per_m_K2_s": {"300 K": 2.9, "600 K": 7.5, "900 K": 12}, "doping_at_that_power_factor_per_cm3": {"300 K": 3e+19, "600 K": 9e+19, "900 K": 1e+20}, "seebeck_coefficient_at_that_power_factor_microvolt_per_K": {"300 K": -136, "600 K": -146, "900 K": -158}, "gap_of_these_bands_eV": 3.42}, "ground_state": {"method": "r²SCAN", "program": "dft", "energy_above_hull_meV_per_atom": 25, "magnetic_order": "none"}, "notes_on_the_results": {"notes": ["The bands are r²SCAN's, corrected by a fit to HSE06's own levels at 56 k-points. Near the edges the fit misses a point that is left out of it by about 9 meV, on average.", "The bands have a gap of 3.42 eV, against a gap of 2.39 eV in r²SCAN with spin–orbit coupling.", "Within 0.3 eV of their bottom, the conduction bands have minima at Γ (one valley). Near the valence band's top the fit misses one of HSE06's own levels by 32 meV."]}, "run_times": {"this_property": ["r²SCAN+SOC single point with band energies, 5 runs (10 atoms, 98 k-points): from 11 s (bands at 60 k-points) to 30 s (bands at 114 k-points) on 16 vCPUs, summing to 96 s.", "Gaussian-process model of a hybrid's correction to the bands, 4 runs: 1 to 2 s each on 4 vCPUs (AMD EPYC), summing to 7 s.", "HSE06+SOC single point with band energies, 3 runs (10 atoms, 50 k-points, light settings): from 69 s to 84 s (both of those: bands at 14 k-points) on 16 vCPUs (AMD EPYC), summing to 3.8 min.", "BoltzTraP2, band interpolation and Boltzmann transport (10 atoms, 20 bands, 180 irreducible k-points): 13 s on 4 vCPUs (AMD EPYC).", "BoltzTraP2, band interpolation and search for valleys (10 atoms, 20 bands, 180 irreducible k-points): 4 s on 4 vCPUs (AMD EPYC).", "Together these used 88 vCPU-minutes."]}}